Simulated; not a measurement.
{"formula": "SrIrIn4", "space_group": "Pmma", "property": "Mössbauer parameters", "of": {"nucleus": "193Ir"}, "method": {"name": "r²SCAN", "program": "dft", "known_error": "These runs use's own PAW data, which differ from the ground state's."}, "notes": ["Spin–orbit coupling is left out, which can move the gradients at and beside Ir and In. In our tests it moved some heavy elements' by next to nothing, and Bi's in Bi₂Se₃ by over half.", "Where the asymmetry is near 1, the signs and Vzz's axis say little."], "values": {"sites": {"Ir": {"isomer_shift_mm_per_s": -0.46, "quadrupole_splitting_mm_per_s": 0.23, "Vzz_1e21_V_per_m2": 1.32, "asymmetry": 0.87, "Vzz_axis": "along b"}}}, "structure": {"cell": {"a": 8.696, "b": 4.346, "c": 7.694}, "sites": [["Sr", "2e", 0.25, 0, 0.3949], ["Ir", "2e", 0.25, 0, 0.811], ["In", "2a", 0, 0, 0], ["In", "2f", 0.25, 0.5, 0.0589], ["In", "4j", 0.0671, 0.5, 0.6919]], "relaxed_in": "r²SCAN", "starting_structure": "a calculated one from the Materials Project"}, "ground_state": {"method": "r²SCAN", "program": "dft", "energy_above_hull_meV_per_atom": 0, "magnetic_order": "none"}, "notes_on_the_results": {"notes": ["The parameters are for atoms at rest. Velocities are for the γ ray of 73 keV. The splitting has the sign of eQVzz, for the ground level's tabulated quadrupole moment Q of +751 mb (Stone, IAEA, INDC(NDS)-0833, 2021).", "At Ir, a coarser mesh of k-points changes the quadrupole splitting by 0.05 mm/s.", "By Löwdin's projections in the DFT code, Ir's d orbitals hold 8.20 electrons, and dxy + dx²−y² − (dxz + dyz)/2 − dz² is −0.01, with z along the axis of Vzz. These counts move charge from anions to cations, so they compare only between sites with like neighbours, and to about 0.03 electron. A positive imbalance makes Vzz more positive, but uneven p orbitals, which aren't counted, often outweigh it.", "The isomer shift is against Ir metal, from the density at the nucleus by a straight line that is fitted to the measured shifts of 7 sites. So few sites make the known error itself unsure, and five of them are complex ions, which we calculated in salts of our own choice."]}, "run_times": {"this_property": ["r²SCAN single point with electric field gradients (12 atoms, 660 k-points): 74 s on 4 vCPUs (Intel Xeon).", "r²SCAN single point with electric field gradients on a coarser k-mesh as a check (12 atoms, 320 k-points): 29 s on 4 vCPUs (Intel Xeon).", "r²SCAN single point (12 atoms, 320 k-points): 12 s on 16 vCPUs (AMD EPYC).", "Together these used 10 vCPU-minutes."]}}